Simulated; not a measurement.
{"formula": "LaSc2Zn", "space_group": "P4/mmm", "property": "optical response and colour of a metal", "method": {"name": "r²SCAN", "program": "dft", "known_error": "In our tests on 21 metals, its reflectance near 633 nm missed the measured one by 4 percentage points in the median, but by 19 to 28 in copper, TiN and AuAl₂, and in an earlier test by 38 in VN."}, "notes": ["The spectrum is that of independent particles, without local fields or spin–orbit coupling. The free electrons' damping isn't calculated, but taken as 0.1 eV. The transitions between bands are smeared by 0.1 eV, and their lifetimes, which would smooth peaks and dips, are left out.", "A reflectance is a flat surface's at normal incidence, and the colour is that of its mirror reflection in daylight. They and ε are means over polarisations. The film is free-standing and has that mean ε, and the sunlight is AM1.5G. The sphere is far smaller than the wavelength, and a value for a range is a mean over photon energy. The dip is the lowest clear local minimum from 390 to 750 nm, and its place is only rough.", "These are the figures of the magnetic order that is given, and can change much with that order. The plasma energy and colour can be far off if the moments are false. r²SCAN misplaces the f levels of La, so the transitions from or to them are unreliable.", "The lowest plasmon is taken as the first energy at which ε₁ rises through zero with an ε₂ under 2, or under 5 if that zero is sharp. The strongest peak of energy loss can lie far higher. Over 8 eV ε₁ often grazes zero, so the plasmon can be many eV wide, and another zero could have counted. Its energy hasn't been tested against measurement.", "The remaining notes are on the crystal's structure and ground state.", "r²SCAN can give a metal moments that are too large, or that the real one lacks, and can choose the wrong order."], "values": {"unscreened_plasma_energy_of_free_electrons_eV": 3.74, "least_unscreened_plasma_energy_over_polarisations_eV": 0.7, "polarisation_of_plasmon_and_onset": "across c", "lowest_plasmon_eV": 11.96, "interband_onset_eV": null, "reflectance_percent": {"450 nm": 60, "550 nm": 61, "633 nm": 55, "650 nm": 56}, "permittivity_at_633_nm": {"ε1": -1.6, "ε2": 20}, "dip_in_reflectance": {"wavelength_nm": 620, "reflectance_percent": 55}, "interband_ε2": {"0.5 eV": 33, "0.75 eV": 36, "1 eV": 44, "1.25 eV": 32, "1.5 eV": 30, "2 eV": 20, "3 eV": 9.9, "5 eV": 6.1}, "plasmonic_quality_−ε1/ε2_at_633_nm": 0.08, "colour_CIELAB": {"L*": 82, "a*": -4, "b*": -1, "C*": 5}, "sunlight_absorbed_by_an_opaque_piece_percent": 38, "daylight_through_a_10_nm_film_percent": 20, "width_of_hyperbolic_range_eV": 0.22, "absorption_of_a_small_sphere_in_water_um2_per_um3": {"400 to 700 nm": 16, "700 to 1350 nm": 4.9}, "mean_interband_ε2_from_800_to_2500_nm": 36}, "structure": {"cell": {"a": 3.438, "c": 8.256}, "sites": [["La", "1a", 0, 0, 0], ["Sc", "2h", 0.5, 0.5, 0.306], ["Zn", "1b", 0, 0, 0.5]], "relaxed_in": "r²SCAN", "starting_structure": "a calculated one from the Alexandria database"}, "ground_state": {"method": "r²SCAN", "program": "dft", "energy_above_hull_meV_per_atom": 68, "magnetic_order": "antiferromagnetic"}, "notes_on_the_results": {"notes": ["The free electrons' plasma energy is 3.74 eV (4.6 across c and 0.7 along c). The plasmon is given for light polarised across c, where the crystal conducts best. That polarisation's ε₁ first rises through zero at 1.14 eV, but with an ε₂ of 26 that is too damped to count as a plasmon. The lowest zero that is sharp, or has little loss, is the plasmon at 11.96 eV.", "Up to 8 eV, the mean ε₂ of the transitions between bands has a local peak of 45 at 0.9 eV. For light polarised across c, the ε₂ of the transitions between bands is already over 1 at 0.3 eV, the lowest energy that is looked at, so no onset is given. A clear window, in which it stays under 1 just above the plasmon, is looked for only where the plasmon lies under 5 eV.", "At 633 nm, depending on the polarisation, it reflects 53% across c and 59% along c, a contrast of 6 points.", "The absorption of a small sphere of it in water has no strong, clear peak between 0.5 and 5 eV, but rises to 85 μm² per μm³ by 5 eV. The sphere's plasmon needs ε₁ near −3.5 and a small ε₂.", "From 0.3 eV, the lowest energy that is looked at, to 0.52 eV the crystal is hyperbolic: ε₁ is negative for one polarisation and positive for another, and in both larger in size than ε₂. The loss matters least at 0.30 eV, where ε is −164 + 108i across c and 56 + 34i along c. Its upper end is set by the negative ε₁, and just beyond it ε is −44 + 45i across c."]}, "run_times": {"this_property": ["r²SCAN single point with independent-particle optics (8 atoms, 1,156 k-points, 578-point k-mesh for the optics, 147 bands, k·p interpolation between the k-points, spin-polarised): 92 s on 16 vCPUs (AMD EPYC)."]}}